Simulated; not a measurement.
{"formula": "WMo3B4", "space_group": "Imm2", "property": "optical response and colour of a metal", "method": {"name": "r²SCAN", "program": "dft", "known_error": "In our tests on 21 metals, its reflectance near 633 nm missed the measured one by 4 percentage points in the median, but by 19 to 28 in copper, TiN and AuAl₂, and in an earlier test by 38 in VN."}, "notes": ["The spectrum is that of independent particles, without local fields or spin–orbit coupling. The free electrons' damping isn't calculated, but taken as 0.1 eV. The transitions between bands are smeared by 0.1 eV, and their lifetimes, which would smooth peaks and dips, are left out.", "A reflectance is a flat surface's at normal incidence, and the colour is that of its mirror reflection in daylight. They and ε are means over polarisations. The film is free-standing and has that mean ε, and the sunlight is AM1.5G. The sphere is far smaller than the wavelength, and a value for a range is a mean over photon energy.", "The lowest plasmon is taken as the first energy at which ε₁ rises through zero with an ε₂ under 2, or under 5 if that zero is sharp."], "structure": {"cell": {"a": 3.117, "b": 3.121, "c": 16.946}, "sites": [["W", "2a", 0, 0, 0], ["Mo", "2a", 0, 0, 0.3946], ["Mo", "2b", 0, 0.5, 0.2507], ["Mo", "2b", 0, 0.5, 0.6437], ["B", "2a", 0, 0, 0.5414], ["B", "2a", 0, 0, 0.8525], ["B", "2b", 0, 0.5, 0.1026], ["B", "2b", 0, 0.5, 0.7917]], "relaxed_in": "r²SCAN", "starting_structure": "a calculated one from the Open Quantum Materials Database"}, "values": {"unscreened_plasma_energy_of_free_electrons_eV": 5.58, "least_unscreened_plasma_energy_over_polarisations_eV": 4.77, "polarisation_of_plasmon_and_onset": "along b", "lowest_plasmon_eV": null, "interband_onset_eV": null, "reflectance_percent": {"450 nm": 55, "550 nm": 65, "633 nm": 64, "650 nm": 64}, "permittivity_at_633_nm": {"ε1": -6.5, "ε2": 30}, "interband_ε2": {"0.5 eV": 82, "0.75 eV": 63, "1 eV": 53, "1.25 eV": 42, "1.5 eV": 33, "2 eV": 29, "3 eV": 13, "5 eV": 16}, "plasmonic_quality_−ε1/ε2_at_633_nm": 0.22, "colour_CIELAB": {"L*": 84, "a*": -3, "b*": 8, "C*": 8}, "sunlight_absorbed_by_an_opaque_piece_percent": 35, "daylight_through_a_10_nm_film_percent": 17, "width_of_hyperbolic_range_eV": 0.0, "absorption_of_a_small_sphere_in_water_um2_per_um3": {"400 to 700 nm": 14, "700 to 1350 nm": 3.6}, "mean_interband_ε2_from_800_to_2500_nm": 53}, "ground_state": {"method": "r²SCAN", "program": "dft", "energy_above_hull_meV_per_atom": 0, "magnetic_order": "none"}, "notes_on_the_results": {"notes": ["The free electrons' plasma energy is 5.58 eV (5.9 along a, 6.0 along b and 4.8 along c). The plasmon is given for light polarised along b, where the crystal conducts best. That polarisation's ε₁ first rises through zero at 3.21 eV, but with an ε₂ of 12 that is too damped to count as a plasmon. That polarisation has no plasmon up to 24 eV.", "Up to 8 eV, the mean ε₂ of the transitions between bands has a local peak of 17 at 5.1 eV. For light polarised along b, the ε₂ of the transitions between bands is already over 1 at 0.3 eV, the lowest energy that is looked at, so no onset is given.", "At 633 nm, depending on the polarisation, it reflects 69% along a, 60% along b and 62% along c, a contrast of 8 points by the unrounded values.", "The absorption of a small sphere of it in water has no strong, clear peak between 0.5 and 5 eV, but rises to 28 μm² per μm³ by 5 eV. The sphere's plasmon needs ε₁ near −3.5 and a small ε₂.", "From 5.16 eV to 5.56 eV, ε₁ is negative for one polarisation and positive for another, and that is the widest of several such stretches. But to count as hyperbolic it has to be larger in size than ε₂ in both, and no such range is 0.05 eV wide. Within that stretch it comes nearest at 5.28 eV, where ε is −0.32 + 17i along a, −1.5 + 17i along b and 1.3 + 14i along c."]}, "run_times": {"this_property": ["r²SCAN single point with independent-particle optics (8 atoms, 800 k-points, 49 empty bands, k·p interpolation between the k-points): 32 min on 4 vCPUs (AMD EPYC)."]}}